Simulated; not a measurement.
{"formula": "Sc2CoAl4Ge2", "space_group": "I4/mmm", "property": "orbital make-up of the electronic states", "method": {"name": "r²SCAN, with Löwdin's projections of the states", "program": "our DFT code", "known_error": "In our tests on 61 crystals, our DFT code and VASP agreed within 0.05 eV on a centre and 1 point on a share nine times in ten, but another choice of orbitals often changes a share by 10 to 60% of itself, and typically moves a centre by 0.1 eV, or by 0.3 for an early metal's d and 0.7 for a metal's p."}, "notes": ["Our DFT code projects the states on free atoms' orbitals, made orthogonal by Löwdin's method, and our own script averages over energy, so counts and shares are approximate.", "A shell's centre is the mean energy of the middle 80% of its filled states, over all its element's atoms, and its marks are the means around their 10% and 90% points. Its count includes its share of the bonds, so a formally empty shell has one too.", "Energies are from the Fermi level, and states are counted down to −12 eV, or −17 for Sc 3d, Al 3p, Ge 4s and Ge 4p. A shell may have gaps between its marks, so its centre is a mean and needn't be a level. Weight in a distant band can pull a mark far out, and the centre too.", "Densities of states are of both spins, and are converged to about 5%, except beside narrow peaks and in dips. Those at the Fermi level are averaged over about 0.1 eV, so beside a steep edge they take in its tail.", "The rest of the states lies in shells that aren't named, such as most elements' outer s, or in no orbital, as between the atoms. Most metals' empty p shells aren't projected on, so their neighbours' counts and shares take in part of that weight.", "The d shell of Sc is wide enough to take in part of the neighbours' states, so its weight in the filled states and at the Fermi level can be too high."], "values": {"filled_shells": {"Sc 3d": {"electrons_per_atom": 2.0, "centre_eV": -2.25, "lower_mark_eV": -6.3, "upper_mark_eV": -0.4}, "Co 3d": {"electrons_per_atom": 8.2, "centre_eV": -2.17, "lower_mark_eV": -3.7, "upper_mark_eV": -1.2}, "Al 3p": {"electrons_per_atom": 2.1, "centre_eV": -4.28, "lower_mark_eV": -9.3, "upper_mark_eV": -1.2}, "Ge 4s": {"electrons_per_atom": 1.4, "centre_eV": -8.93, "lower_mark_eV": -10.8, "upper_mark_eV": -4.8}, "Ge 4p": {"electrons_per_atom": 3.2, "centre_eV": -3.17, "lower_mark_eV": -6.1, "upper_mark_eV": -1.3}}, "states_at_the_fermi_level_per_eV_per_atom": 0.22, "mean_states_per_eV_per_atom_in_ranges_from_the_fermi_level": {"−1.5 to 0 eV": 0.35, "−0.3 to 0 eV": 0.24, "0 to 0.3 eV": 0.27, "0 to 1.5 eV": 0.45}, "shares_at_the_fermi_level_percent": {"Sc 3d": 50, "Al 3p": 17, "Co 3d": 13, "Ge 4p": 11, "the rest": 8}, "states_at_the_fermi_level_per_eV_per_atom_of_its_element": {"Sc 3d": 0.49, "Co 3d": 0.26, "Al 3p": 0.085, "Ge 4s": 0.004, "Ge 4p": 0.11}}, "structure": {"cell": {"a": 4.014, "c": 18.774}, "sites": [["Sc", "4e", 0, 0, 0.1841], ["Co", "2a", 0, 0, 0], ["Al", "8g", 0, 0.5, 0.0683], ["Ge", "4e", 0, 0, 0.3306]], "relaxed_in": "r²SCAN", "starting_structure": "a calculated one, made by putting other elements into a structure from the Materials Project or the Crystallography Open Database and relaxing it with the learned potential PET-OMat"}, "ground_state": {"method": "r²SCAN", "program": "our DFT code", "energy_above_hull_meV_per_atom": 0, "magnetic_order": "none"}, "notes_on_the_results": {"notes": ["Within 1.5 eV of the Fermi level the density of states, per eV and atom and averaged over about 0.1 eV, is highest (0.89) at +1.35 eV. Within 1.5 eV of the Fermi level it is lowest (0.21) at −0.05 eV."]}, "run_times": {"this_property": ["Our DFT code, r²SCAN single point with density of states (9 atoms, 9×9×9 k-mesh, 17×17×17 k-mesh for the density of states): 20 s on 16 vCPUs (AMD EPYC)."]}}